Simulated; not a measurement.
{"formula": "Ba3MoO6", "space_group": "P2_1/c", "property": "effective masses", "method": {"name": "r²SCAN without spin–orbit coupling or phonons, as the bare bands' conductivity masses, averaged over each edge's carriers at 300 K", "program": "The DFT code and BoltzTraP2 26.3.1", "known_error": "We have no test on bands as narrow as its holes', whose masses depend strongly on the functional, and whose real carriers often hop as small polarons, while in our tests the electrons' masses of 12 semiconductors were 8% off HSE06's."}, "notes": ["A carrier's mass is the harmonic mean over directions.", "The distance to the next band is the least at one k-point, among the states within 0.1 eV of the edge.", "Coordinates of k are in the reciprocal axes of the conventional cell.", "The remaining notes are on the crystal's structure and ground state.", "The gap in r²SCAN is typically 20 to 30% too narrow, by our tests."], "values": {"electron_mass_mₑ": 0.98, "electron_masses_by_direction_mₑ": {"along b": 0.8, "at 17° from a": 0.86, "at 17° from the normal to the ab plane": 1.5}, "electron_density_of_states_mass_mₑ": 1.2, "effective_density_of_conduction_states_at_300_K_per_cm3": 3.2e+19, "conduction_bottom_at": "Γ", "distance_to_the_next_conduction_band_eV": 0.0, "hole_mass_mₑ": 4.9, "hole_masses_by_direction_mₑ": {"along b": 3.6, "at 14° from the normal to the ab plane": 4.9, "at 14° from a": 7.9}, "hole_density_of_states_mass_mₑ": 9.8, "effective_density_of_valence_states_at_300_K_per_cm3": 7.7e+20, "valence_top_at": "near k = (0.07, 0.43, −0.44)", "distance_to_the_next_valence_band_eV": 0.0}, "structure": {"cell": {"a": 6.138, "b": 6.291, "c": 10.621, "beta": 124.56}, "sites": [["Ba", "2a", 0, 0, 0], ["Ba", "4e", 0.259, 0.0399, 0.7477], ["Mo", "2d", 0.5, 0, 0.5], ["O", "4e", 0.2007, 0.0384, 0.2911], ["O", "4e", 0.2896, 0.6749, 0.0413], ["O", "4e", 0.3901, 0.251, 0.0583]], "relaxed_in": "r²SCAN", "starting_structure": "a calculated one from the Alexandria database"}, "ground_state": {"method": "r²SCAN", "program": "dft", "energy_above_hull_meV_per_atom": 23, "magnetic_order": "none"}, "run_times": {"this_property": ["r²SCAN single point with band energies, 6 runs (20 atoms, 36 k-points): from 8 s (bands at 45 k-points) to 25 s (bands at 320 k-points) on 16 vCPUs (AMD EPYC), summing to 1.8 min.", "r²SCAN single point with band energies (20 atoms, 36 k-points, bands at 1 k-point): 13 s on 4 vCPUs (AMD EPYC).", "BoltzTraP2, band interpolation and Boltzmann transport (20 atoms, 12 bands, 595 irreducible k-points): 25 s on 4 vCPUs (AMD EPYC).", "Together these used 31 vCPU-minutes."]}}